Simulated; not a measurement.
{"formula": "Fe", "space_group": "Im-3m", "property": "relaxed structure and ground state", "method": {"name": "HSEsol", "program": "dft", "in_general": "The crystal is relaxed with density functional theory in a plane-wave PAW code, using HSEsol, a hybrid of PBEsol with a quarter of exact exchange at short range, with spin. DFT starts from a learned potential's guess (PET-MAD or PET-OMat) where that lies near the starting structure, and from the starting structure too where the guess goes far. A few collinear magnetic orders are tried wherever a moment survives, and the relaxation keeps the starting symmetry unless such an order lowers it. All this is at 0 K, for perfectly ordered crystals, without zero-point energy, spin–orbit coupling, a Hubbard U or long-range dispersion forces. Here r²SCAN relaxes each crystal first and searches its magnetic orders. HSEsol then relaxes it again on a coarser k-mesh, and its energy is corrected to the usual mesh by the change that r²SCAN shows between the two. In HSE06, where we tested it, that leaves an error of about 2 meV per atom in an insulator, and up to 20 in a metal. Where both functionals give a crystal no moments and a gap of over 0.15 eV, and r²SCAN shows that the coarser mesh displaces its structure, that is corrected in the same way.", "caveats": ["In a magnetic alloy or element, HSEsol has several states of the d orbitals, and one of lower symmetry may lie below this one. In our tests in HSE06 one did in four of eight such metals, by 0.04 to 0.21 eV per atom. Opposed spins can themselves lower the symmetry and reach such a state, so the difference between the two orders may be off by as much.", "HSEsol keeps HSE06's screening length, which HSE06's authors chose partly by its agreement with 13 solids' measured band gaps."]}, "notes": ["In a magnetic alloy or element, HSEsol has several states of the d orbitals, and one of lower symmetry may lie below this one. In our tests in HSE06 one did in four of eight such metals, by 0.04 to 0.21 eV per atom. Opposed spins can themselves lower the symmetry and reach such a state, so the difference between the two orders may be off by as much.", "HSEsol began from r²SCAN's result, and ran on a coarser k-mesh. Its energy is corrected to the usual mesh by the change that r²SCAN shows between the two, which in a metal leaves it uncertain by 5 to 20 meV per atom."], "structure": {"cell": {"a": 2.876}, "sites": [["Fe", "2a", 0, 0, 0]], "relaxed_in": "HSEsol", "starting_structure": "a measured one from the Crystallography Open Database", "before_relaxation": {"space_group": "Im-3m", "cell": {"a": 2.865}, "sites": [["Fe", "2a", 0, 0, 0]]}}, "values": {"volume_Å3_per_atom": 11.9, "density_g_per_cm3": 7.79, "formation_energy_eV_per_atom": 0.006, "band_gap_eV": 0.0, "magnetic_order": "ferromagnetic", "net_spin_moment_μB_per_formula_unit": 2.85, "largest_atomic_spin_moment_μB": 3.05}, "measured": ["Measured at 298 K: a = 2.865 Å (Zhang and Guyot, Physics and Chemistry of Minerals, 1999; COD 9006587). The relaxed volume is 1.2% larger."], "notes_on_the_results": {"notes": ["Relaxed Fe: space group Im-3m, 1 atom in the primitive cell, 11.90 Å³ per atom, 7.79 g/cm³", "Neighbours: Fe has 14 Fe (8 at 2.49 and 6 at 2.88 Å).", "Formation energy: 0.006 eV per atom, from ferromagnetic bcc Fe (space group Im-3m).", "Magnetism: ferromagnetic, with a net moment of 2.85 μB per formula unit (μ₀M = 2.791 T). The moments within atomic spheres, whose radii are about 0.4 of each atom's shortest bond and so grow with it, are Fe 3.05 μB. r²SCAN searched the magnetic orders from seven collinear starts, and its best with opposed spins was then relaxed in HSEsol too. In HSEsol that lies 349 meV per Fe above parallel spins, give or take 20 on these k-meshes. In r²SCAN itself, the best order with opposed spins lies 365 meV per Fe above parallel spins.", "r²SCAN had relaxed the crystal to 11.77 Å³ per atom.", "Band gap (HSEsol): none, so it is a metal."]}, "run_times": {"this_calculation": ["r²SCAN single point, 15 runs: from 1 s (1 atom, 10×10×10 k-mesh, spin-polarised) to 50 s (2 atoms, 8,464 k-points, spin-polarised) on 4 vCPUs, summing to 2.0 min.", "r²SCAN relaxation, 2 runs (1 atom, spin-polarised): 19 s (20×20×20 k-mesh, 7 steps) and 24 s (16,384 k-points, 4 steps) on 4 vCPUs (Intel Xeon).", "r²SCAN relaxation, 5 runs (spin-polarised): from 34 s (2 atoms, 3,872 k-points, 14 steps) to 1.8 min (2 atoms, 8,664 k-points, 7 steps) on 16 vCPUs (Intel Xeon), summing to 5.2 min.", "HSEsol single point, 4 runs (spin-polarised): from 62 s (1 atom, 16×16×16 k-mesh) to 3.3 min (2 atoms, 2,048 k-points) on 16 vCPUs (AMD EPYC), summing to 7.6 min.", "HSEsol relaxation, 3 runs (spin-polarised): from 3.0 min (1 atom, 16×16×16 k-mesh, 4 steps) to 16 min (2 atoms, 2,048 k-points, 6 steps) on 16 vCPUs, summing to 30 min.", "Together these used 12 vCPU-hours."]}}